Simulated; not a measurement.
{"step": "HCHO* → HCO* + H*", "face": "NbSi₂(10-12)", "about": "Part of a network of reactions for the thermal atomic layer deposition of NbSi2 on itself. The slab was cut from the crystal at rev-vdW-DF2's lattice (a = 4.810, c = 6.607 Å), and is 7.6 Å thick, with its lowest 52% of atoms held and Si outermost. In rev-vdW-DF2 it had the lowest surface energy, by only 1 to 3%, of 24 endings of 6 low-index faces that aren't polar, each in its smallest cell, at chemical potentials midway between those of the film's equilibria with its two neighbouring solids. In rev-vdW-DF2's tests of this slab with Cl, CO and an adatom, a finer k-mesh than the energies' moved an energy of adsorption by up to 0.006 eV (0.5%), a wider cell (where the site was the same) by 0.01 eV (1.0%), and more held layers by 0.03 eV (2.5%), where the percentages are of those energies' mean size.", "method": "Plane-wave PAW DFT in our DFT code. rev-vdW-DF2 made the structures and vibrations, from starts that learned potentials proposed, and r²SCAN+rVV10, optB88-vdW and RPBE are single points on those structures. optB88-vdW is close kin to rev-vdW-DF2, so their agreement shows little, and RPBE has no dispersion, so it binds large fragments too weakly. A star marks what is adsorbed. Each fragment is alone in its cell on a clean face, where a film that grows is crowded and rough. Energies are electronic, with no zero-point energy unless they say so. The slab is Nb27Si60, with its lowest 45 atoms held, in a cell of 1.53 nm² by 22.5 Å, with a dipole correction. Its k-mesh is 2×2 shifted for structures and 3×3 shifted for energies, which are extrapolated from a Gaussian smearing of 0.2 eV. Each energy had a search for lower electronic states. rev-vdW-DF2's also tested for a magnet, and the other methods have spin only where it found one. Wavenumbers are with the slab held still, so by the reduced mass the stretch of a bond to one of its atoms is too low, by up to about half where that atom is much the lighter. Reactants and products are each at their lowest found, and apart, from runs that aren't among those timed here. Free molecules and solids were relaxed in rev-vdW-DF2 too, in cells and meshes of their own, and each method has one cutoff for them and the slab. Atoms count as bonded within 1.22 times the sum of their covalent radii plus 0.1 Å, and hollows of different stacking aren't told apart.", "search": "The learned potential PET-MAD began 18 scans and 40 guesses with the bonds half made, and refined the lowest, which it also tried at 24 other places. Another learned potential climbed from 32 copies of the lowest tops. DFT tried 4 of the lowest paths, and a lower one may exist. Moves between sites and conformers are taken to be faster than the step. One calculator jumped between all these structures, which is the likely cause of any warning on its trajectory's energy.", "known_errors": ["Against 15 barriers of small molecules on Ru, Rh, Ir and NiAl, derived from measurements (three are those of functionals that match molecular beams, one of them RPBE), the mean absolute error was 0.41 eV (46% of the mean size) in rev-vdW-DF2, 0.50 (55%) in r²SCAN+rVV10, 0.35 (39%) in optB88-vdW and 0.16 (18%) in RPBE. On average rev-vdW-DF2 put the 7 from the gas 0.56 eV (77%) too low, the 5 splittings on the surface 0.29 eV (31%) too low and the 3 recombinations 0.28 eV (22%) too high. In rev-vdW-DF2, 29 differences between them of over 0.2 eV (0.87 on average) were 58% off, and 86% had the right sign. So rev-vdW-DF2 missed our pass mark (0.2 eV and 25%, with differences under 50% off and 85% right in sign). RPBE met it. Trends between faces are barely tested. No measured case had a halogen, a precursor or a large ligand, or was on Mo or a silicide.", "A random 162 steps were searched again on PET-MAD alone, about three times as hard and from another seed. In rev-vdW-DF2 its top was over 0.1 eV lower (about 14% of a typical barrier) in 24, and that much higher in 11. Only 10 of the lower ones were converged saddles that lead to the products, and those were at most 0.5 eV lower.", "As a test of the program alone, VASP made r²SCAN+rVV10 single points on the same structures for 1099 steps of smaller fragments without spin. Its barriers differed from our DFT code's by a mean 0.004 eV (0.6% of their mean size), and by at most 0.03."], "outcome": "The top is a saddle that was converged on DFT's forces, with a negative curvature along its mode. DFT relaxations from its two sides gave the structures before and after it. Those could stop at 0.05 eV/Å, so either may be a shelf and no true minimum.", "top_above_the_reactants_eV": {"rev-vdW-DF2": 1.11, "r²SCAN+rVV10": 1.22, "optB88-vdW": 1.2, "RPBE": 1.13, "range": "0.11 eV, 9% of their mean size (0.11 eV without RPBE)"}, "top_above_the_free_molecule_eV": {"rev-vdW-DF2": -0.8, "r²SCAN+rVV10": -0.89, "optB88-vdW": -0.78, "RPBE": 0.03, "range": "0.92 eV, 147% of their mean size (0.11 eV without RPBE)", "signs": "too near zero to tell"}, "reaction_energy_eV": {"rev-vdW-DF2": 0.24, "r²SCAN+rVV10": 0.25, "optB88-vdW": 0.34, "RPBE": 0.33, "range": "0.10 eV, 34% of their mean size (0.10 eV without RPBE)", "signs": "agree"}, "rates": {"about": "By transition-state theory, at kT/h over the highest in free energy of the top and the two sides, with no tunnelling, diffusion or count of equivalent paths. Where two fragments meet, a constant is per site, and is to be multiplied by both coverages. The adsorbate's atoms vibrate harmonically on a rigid slab, with imaginary modes and those under 50 cm⁻¹ raised to that, which understates the entropy of what is loosely bound.", "°C": [200, 300, 400], "forward": {"rev-vdW-DF2_zero_point_change_to_the_top_eV": -0.17, "rev-vdW-DF2_prefactor_over_the_top_at_300_°C_per_s": "9.1e+12", "log10_rate_constant_per_s": {"rev-vdW-DF2": [2.9, 4.7, 6.0], "r²SCAN+rVV10": [1.8, 3.8, 5.2], "optB88-vdW": [2.0, 4.0, 5.4], "RPBE": [2.7, 4.6, 5.9], "range": [1.1, 0.9, 0.8], "range_without_RPBE": [1.1, 0.9, 0.8]}}, "backward": {"rev-vdW-DF2_zero_point_change_to_the_top_eV": -0.03, "rev-vdW-DF2_prefactor_over_the_top_at_300_°C_per_s": "1.4e+13", "log10_rate_constant_per_s": {"rev-vdW-DF2": [4.1, 5.8, 6.9], "r²SCAN+rVV10": [3.1, 4.9, 6.2], "optB88-vdW": [4.3, 5.9, 7.0], "RPBE": [5.0, 6.4, 7.5], "range": [1.9, 1.5, 1.3], "range_without_RPBE": [1.2, 1.0, 0.8]}}, "from_the_gas": {"about": "Of an ideal gas that is trapped at every collision, and then either leaves or takes this step, on 15 sites a nm².", "collisions_per_site_and_s_at_10_Pa": [15000.0, 13000.0, 12000.0], "log10_chance_per_collision": {"rev-vdW-DF2": [0.0, 0.0, 0.0], "r²SCAN+rVV10": [0.0, 0.0, 0.0], "optB88-vdW": [0.0, 0.0, 0.0], "RPBE": [-4.1, -4.1, -4.0], "range": [4.1, 4.1, 4.0], "range_without_RPBE": [0.0, 0.0, 0.0]}}}, "in_rev-vdW-DF2": {"apart": {"HCHO*": "C to 1 Si; O to 2 Nb", "HCO*": "C to 1 Nb and 1 Si; O to 1 Nb and 1 Si", "H*": "H to 1 Nb and 1 Si"}, "along_the_path": {"before": {"eV_against_the_top_on_the_structures_mesh": -0.49, "parting_C1–H3_Å": 1.16, "bonded": "C to 1 Nb and 1 Si; H to 1 Nb; O to 1 Nb"}, "top": {"eV_against_the_top_on_the_structures_mesh": 0.0, "parting_C1–H3_Å": 1.67, "bonded": "C to 1 Nb and 1 Si; H to 1 Nb; O to 1 Nb"}, "after": {"eV_against_the_top_on_the_structures_mesh": -0.29, "parting_C1–H3_Å": 2.44, "bonded": "C to 1 Nb and 1 Si; H to 1 Nb and 1 Si; O to 1 Nb"}}, "at_the_top": {"bonds_to_the_slab_Å": {"C1–Si(s)": [1.95], "C1–Nb(s)": [2.42], "H3–Nb(s)": [1.88], "O4–Nb(s)": [1.99]}, "own_bonds_Å": {"C1–H2": 1.11, "C1–O4": 1.35}, "bader_charge_e": -1.43, "bader_charges_e": {"C1": -0.19, "H2": 0.05, "H3": -0.2, "O4": -1.09}, "work_function_eV": {"clean": 4.98, "with_it": 4.86}, "d_band_centre_of_the_bonded_atoms_when_clean_eV": 0.6, "largest_move_of_a_slab_atom_Å": 1.16, "wavenumbers_cm-1": "944i 174 268 361 440 531 713 894 1051 1225 1517 2903", "structure_Å": "C1 0.00 0.00 0.59; H2 -0.37 0.34 1.57; H3 0.04 1.60 0.10; O4 1.32 -0.31 0.59; Nb(s) -0.72 0.96 -1.51; Si(s) -1.13 -1.44 -0.08; Nb(s) 2.39 -0.21 -1.08"}}, "notes": ["No barrier was sought between the gas and its adsorbed state."], "notes_on_the_results": {"doubts": ["HCHO* moves an atom of the slab by 1.38 Å, so it doesn't simply lie on the face as that was cut.", "The top moves an atom of the slab by 1.16 Å, so it doesn't simply lie on the face as that was cut."]}, "run_times": ["a search for a fragment's poses with the learned potential PET-MAD (91 atoms): 267 s on 16 vCPUs (Intel Xeon).", "a search for a step's saddles with the learned potential PET-MAD (91 atoms): 1,042 s on 16 vCPUs (AMD EPYC).", "rev-vdW-DF2 search for a saddle and its ends in our DFT code, with the learned potential PET-MAD choosing the steps, 2 runs (91 atoms): 296 to 784 s each on 16 vCPUs (AMD EPYC).", "rev-vdW-DF2 relaxation of a slab in our DFT code (87 atoms): 33 s on 16 vCPUs (AMD EPYC).", "rev-vdW-DF2 single point on a slab in our DFT code, with a search for lower electronic states, 3 runs (87 to 91 atoms): 16 to 282 s each on 16 vCPUs (AMD EPYC).", "r²SCAN+rVV10 single point on a slab in our DFT code, with a search for lower electronic states, 2 runs (87 to 91 atoms): 126 to 213 s each on 16 vCPUs (AMD EPYC).", "optB88-vdW single point on a slab in our DFT code, with a search for lower electronic states, 2 runs (87 to 91 atoms): 36 to 61 s each on 16 vCPUs (AMD EPYC).", "RPBE single point on a slab in our DFT code, with a search for lower electronic states, 2 runs (87 to 91 atoms): 31 to 71 s each on 16 vCPUs (AMD EPYC).", "searches for saddles and their ends with a learned potential, and not DFT (91 atoms): 6 s on one shared H100.", "rev-vdW-DF2 force constants of an adsorbate by finite differences in our DFT code (91 atoms): 1,362 s on 16 vCPUs (Intel Xeon)."]}